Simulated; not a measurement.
{"material": "amorphous SiO₂/largely crystalline HfO₂ with an oxide layer of 75% Ba and 25% Ti", "family": "dipole layers between amorphous silica and largely crystalline hafnia", "design": {"dopant": "Ba", "codopant": "Ti", "share": 25}, "added_cations_1e14_per_cm2": {"Ba": 5.44, "Ti": 1.81}, "method": "Learned potentials made this structure. NEP89 quenched the two films, and PET-MAD relaxed them, and then, with every mass set to 25 u, melted the middle of the stack at 5000 K, held it at 3200 K for 4.5 ps, cooled it to 1400 K in 9 ps and then to 100 K, and relaxed it. r²SCAN at 500 eV (PAW, Γ point, dipole correction) then relaxed it for up to 12 steps, towards 0.12 eV/Å. Atoms tagged 0 stayed where the potentials put them, and those tagged 2 moved as one body. The undoped stacks' and crystalline oxides' values were calculated beforehand in the DFT code, with the same PAW files. A threshold shift is the vacuum step of a blank, which is the same stack with a layer of HfO₂, less this stack's.", "check_against_measurements": "This method missed its check: for six elements, differences between mean shifts were 0.32 V off, where 0.25 was allowed and predicting no change gives 0.44. That supports a large change's direction, and not its size. The other quantities are unchecked. No measured shift was compared for Ba. Measured with Ti alone, in other stacks: about +0.25 V for 1 nm of its oxide (Maeng et al., Applied Physics Letters 96, 082905, 2010).", "limits": "There is no silicon channel, gate metal or fixed charge, and the layer was put at the interface by hand. The potentials have no explicit long-range electrostatics. PET-MAD's energies favour large dipoles more than r²SCAN's do, so it probably exaggerates differences between layers. The slab's free faces can set its gap. The melt's height is fixed by an assumed volume for each oxide, which the added thickness mostly repeats.", "note": "This is one small glass. Its step scatters from glass to glass by 0.6 to 1.2 V, depending on the layer, so only the mean of many is a prediction. A state's shares are as the DFT code divides it among the atoms, and another division would give other shares.", "zero_of_the_shifts": "The blank only adds HfO₂ to HfO₂, which should shift nothing, yet its vacuum step lies 0.26 ± 0.05 V from that of the stack with no layer, for an unknown cause. So the zero of these shifts is unsure by about that much, and those from the blank were mostly more negative than the measured ones.", "threshold_shift_of_all_cells_V": {"mean": -1.033, "standard_error": 0.081, "cells": 127, "mean_from_the_stack_with_no_layer": -0.768}, "r2SCAN": {"vacuum_step_hafnia_less_silica_eV": -1.265, "slab_gap_eV": 3.566, "highest_filled_state_shares": {"O": 0.91, "Si": 0.04, "Hf": 0.0, "Ti": 0.0, "Ba": 0.05}, "lowest_empty_state_shares": {"O": 0.21, "Si": 0.0, "Hf": 0.06, "Ti": 0.73, "Ba": 0.0}, "threshold_shift_V": -0.123, "largest_force_left_eV_per_angstrom": 0.571, "dopants": {"Ba": {"effective_coordination_number": 5.48, "oxygen_bond_angstrom": 2.692, "share_of_its_oxygens_on_Si": 0.53, "share_of_its_oxygens_on_Hf": 0.59}, "Ti": {"effective_coordination_number": 4.33, "oxygen_bond_angstrom": 1.902, "share_of_its_oxygens_on_Si": 0.18, "share_of_its_oxygens_on_Hf": 0.82}}, "Si_O_Si_bridges": 42, "oxygens_on_one_Si": 12, "O_O_bonds": 0}, "structure_from_the_learned_potentials": {"cell_angstrom": [10.5, 10.5, 29.0], "elements": "O O O Si O O Si Si O O O O O O Si O O Si Si O O O Si O O Si Si Si Si O O O Si Si O O O O O O O O O Si O Si O O O O O O Si Si Si O Si O Si O Si O O Si O Si Si O O O O O O O Hf O O O Hf O O O Hf O O O O Hf Hf Hf O Hf Hf Hf O Hf Hf O Hf O Hf Hf O O O Hf Hf O O O O O Hf O O O Hf O O O Hf Hf O Hf O Hf Hf O O O O O O O O O Hf O O O O O O O Ti Ba O O O O Ba Ba O O O O O Ba O Ba Ti Ba", "tags": "001010111011001110000110000011110101011110001100110011000111111100001100212122211211121222112121112111212212211112122212222121111112221122221212111111111111111111", "positions_angstrom": [[1.993, 1.491, 8.611], [4.124, 2.274, 7.214], [9.95, 6.392, 18.399], [9.264, 4.665, 5.69], [8.241, 9.558, 10.284], [5.684, 2.677, 5.182], [4.523, 9.882, 9.244], [3.234, 3.454, 11.207], [8.092, 1.393, 9.785], [8.797, 4.752, 7.244], [1.57, 6.187, 12.329], [1.246, 5.872, 9.589], [2.145, 7.383, 7.674], [10.11, 0.345, 8.366], [1.488, 7.662, 13.065], [5.562, 3.075, 10.84], [3.412, 3.526, 9.547], [0.971, 0.713, 7.603], [4.201, 2.12, 5.608], [4.209, 0.537, 5.246], [8.827, 8.846, 5.699], [3.92, 4.554, 12.207], [8.586, 0.048, 8.988], [0.707, 1.694, 6.321], [6.186, 9.282, 5.679], [2.077, 8.446, 6.441], [9.853, 7.606, 6.009], [4.667, 9.713, 6.067], [5.132, 1.558, 11.1], [2.349, 8.524, 11.93], [2.303, 7.71, 14.475], [6.811, 4.567, 9.195], [0.854, 7.152, 8.639], [8.914, 2.65, 10.47], [7.365, 2.613, 7.313], [7.122, 8.985, 12.718], [4.688, 10.034, 7.655], [2.953, 9.569, 9.677], [1.295, 10.325, 18.805], [0.707, 8.339, 9.753], [1.665, 3.856, 11.349], [10.065, 7.369, 7.635], [2.804, 2.816, 5.035], [7.881, 3.848, 8.231], [4.803, 0.907, 9.695], [6.653, 4.242, 10.818], [1.689, 9.894, 7.046], [1.978, 3.761, 7.312], [0.0, 8.177, 13.263], [8.893, 0.364, 12.454], [3.549, 8.567, 5.766], [7.71, 10.076, 7.702], [1.695, 9.281, 10.64], [0.864, 5.279, 11.126], [2.926, 2.761, 8.181], [8.186, 3.61, 5.016], [1.425, 3.113, 5.927], [5.433, 8.787, 9.903], [10.446, 0.932, 12.172], [6.539, 5.206, 14.413], [7.592, 10.155, 11.707], [7.914, 3.441, 11.471], [6.294, 0.694, 11.816], [10.191, 6.319, 16.748], [9.304, 6.249, 5.273], [7.235, 2.443, 5.691], [7.643, 9.903, 6.092], [7.726, 0.898, 5.4], [9.181, 3.484, 9.148], [9.822, 5.234, 11.306], [0.268, 4.088, 5.356], [0.856, 7.983, 5.458], [8.323, 4.773, 23.931], [0.072, 1.681, 16.244], [1.779, 3.02, 23.555], [1.846, 5.095, 19.8], [8.321, 1.273, 23.927], [0.307, 10.021, 22.17], [9.694, 8.27, 22.456], [3.732, 1.257, 20.254], [6.698, 9.341, 18.811], [0.305, 3.022, 22.168], [5.196, 8.178, 18.329], [6.291, 10.487, 15.307], [7.007, 4.639, 19.827], [3.03, 10.028, 21.972], [4.307, 8.223, 20.25], [1.78, 10.021, 23.557], [1.78, 6.519, 23.551], [7.03, 6.52, 23.559], [4.214, 3.28, 18.312], [2.91, 3.2, 19.828], [4.446, 8.273, 22.453], [0.002, 1.429, 18.176], [3.074, 8.273, 23.923], [8.158, 10.187, 19.818], [8.436, 6.275, 19.783], [5.116, 7.616, 16.229], [7.026, 3.02, 23.556], [1.419, 2.611, 18.767], [5.397, 4.848, 18.632], [6.933, 6.163, 16.162], [0.631, 1.272, 23.983], [3.751, 5.203, 15.019], [3.074, 4.77, 23.922], [9.693, 1.271, 22.456], [8.199, 2.967, 19.896], [5.882, 8.274, 23.984], [5.556, 3.02, 22.165], [9.37, 10.087, 18.188], [9.546, 1.314, 20.302], [4.269, 4.854, 20.402], [2.96, 9.902, 19.813], [3.032, 6.522, 21.967], [7.567, 7.806, 15.134], [5.558, 6.522, 22.169], [4.441, 1.27, 22.456], [0.633, 4.774, 23.981], [4.041, 9.781, 18.125], [8.281, 10.021, 21.972], [7.029, 10.021, 23.556], [9.692, 4.771, 22.456], [8.324, 8.271, 23.929], [2.847, 6.782, 16.106], [0.633, 8.268, 23.982], [0.331, 8.497, 18.498], [6.026, 8.776, 14.476], [9.236, 8.242, 20.185], [6.832, 6.664, 18.28], [10.132, 7.929, 16.551], [1.698, 8.045, 20.044], [8.28, 6.521, 21.973], [0.308, 6.52, 22.162], [5.881, 4.771, 23.98], [6.984, 1.381, 19.768], [4.02, 6.354, 18.296], [4.445, 4.771, 22.451], [5.88, 1.27, 23.982], [3.027, 3.016, 21.968], [3.072, 1.272, 23.931], [6.391, 4.333, 16.952], [8.278, 3.024, 21.972], [2.002, 7.884, 17.484], [5.56, 10.022, 22.163], [2.81, 6.494, 19.98], [1.776, 3.126, 14.855], [1.073, 5.613, 16.215], [6.257, 5.556, 11.597], [4.9, 7.256, 13.38], [8.852, 2.694, 18.052], [9.593, 9.837, 15.015], [4.193, 6.844, 10.516], [3.656, 1.944, 11.793], [0.81, 10.475, 11.199], [0.563, 1.279, 13.579], [8.903, 5.536, 16.101], [10.218, 2.219, 11.234], [8.301, 2.986, 15.615], [9.454, 4.697, 20.384], [8.427, 6.641, 12.693], [4.891, 5.494, 13.581], [5.56, 1.18, 17.592]]}, "structure_after_r2SCAN": {"cell_angstrom": [10.5, 10.5, 29.0], "elements": "O O O Si O O Si Si O O O O O O Si O O Si Si O O O Si O O Si Si Si Si O O O Si Si O O O O O O O O O Si O Si O O O O O O Si Si Si O Si O Si O Si O O Si O Si Si O O O O O O O Hf O O O Hf O O O Hf O O O O Hf Hf Hf O Hf Hf Hf O Hf Hf O Hf O Hf Hf O O O Hf Hf O O O O O Hf O O O Hf O O O Hf Hf O Hf O Hf Hf O O O O O O O O O Hf O O O O O O O Ti Ba O O O O Ba Ba O O O O O Ba O Ba Ti Ba", "tags": "001010111011001110000110000011110101011110001100110011000111111100001100212122211211121222112121112111212212211112122212222121111112221122221212111111111111111111", "positions_angstrom": [[1.993, 1.491, 8.611], [4.124, 2.274, 7.214], [9.92, 5.583, 18.035], [9.264, 4.665, 5.69], [8.295, 9.567, 10.294], [5.684, 2.677, 5.182], [4.571, 9.674, 9.217], [3.239, 3.188, 11.122], [8.053, 1.401, 9.757], [8.797, 4.752, 7.244], [1.8, 5.977, 12.033], [1.22, 5.777, 9.443], [2.145, 7.383, 7.674], [10.11, 0.345, 8.366], [1.616, 7.315, 12.96], [5.656, 2.832, 10.818], [3.57, 3.437, 9.503], [0.971, 0.713, 7.603], [4.201, 2.12, 5.608], [4.209, 0.537, 5.246], [8.827, 8.846, 5.699], [3.898, 4.26, 12.121], [8.58, 0.06, 8.986], [0.707, 1.694, 6.321], [6.186, 9.282, 5.679], [2.077, 8.446, 6.441], [9.853, 7.606, 6.009], [4.667, 9.713, 6.067], [5.249, 1.324, 11.135], [2.438, 8.389, 11.997], [2.34, 7.167, 14.42], [6.78, 4.512, 9.189], [0.854, 7.152, 8.639], [8.924, 2.621, 10.442], [7.365, 2.613, 7.313], [7.291, 8.708, 12.664], [4.688, 10.034, 7.655], [3.005, 9.561, 9.761], [1.37, 9.448, 18.471], [0.785, 8.277, 9.815], [1.685, 3.611, 11.072], [10.065, 7.369, 7.635], [2.804, 2.816, 5.035], [7.881, 3.848, 8.231], [5.109, 0.59, 9.755], [6.614, 4.085, 10.779], [1.689, 9.894, 7.046], [1.978, 3.761, 7.312], [0.098, 7.728, 13.112], [8.977, 0.232, 12.572], [3.549, 8.567, 5.766], [7.71, 10.076, 7.702], [1.778, 9.2, 10.738], [0.958, 5.07, 10.951], [2.926, 2.761, 8.181], [8.186, 3.61, 5.016], [1.425, 3.113, 5.927], [5.384, 8.408, 9.665], [10.494, 0.904, 12.228], [6.583, 4.767, 14.096], [7.698, 10.005, 11.788], [7.941, 3.431, 11.456], [6.392, 0.529, 11.983], [10.336, 5.562, 16.428], [9.304, 6.249, 5.273], [7.235, 2.443, 5.691], [7.643, 9.903, 6.092], [7.726, 0.898, 5.4], [9.186, 3.468, 9.128], [9.943, 4.993, 11.224], [0.268, 4.088, 5.356], [0.856, 7.983, 5.458], [8.402, 3.908, 23.569], [0.206, 0.635, 16.017], [1.858, 2.155, 23.193], [1.956, 4.256, 19.414], [8.4, 0.408, 23.565], [0.387, 9.156, 21.808], [9.773, 7.405, 22.094], [3.809, 0.42, 19.851], [6.746, 8.551, 18.534], [0.385, 2.157, 21.806], [5.289, 7.365, 18.033], [6.2, 9.925, 15.154], [7.104, 3.772, 19.434], [3.11, 9.163, 21.61], [4.316, 7.349, 19.886], [1.859, 9.156, 23.195], [1.859, 5.654, 23.189], [7.11, 5.655, 23.197], [4.212, 2.508, 17.807], [3.015, 2.395, 19.446], [4.525, 7.408, 22.091], [0.1, 0.552, 17.917], [3.153, 7.408, 23.561], [8.21, 9.365, 19.512], [8.475, 5.406, 19.458], [5.256, 6.971, 15.975], [7.106, 2.155, 23.194], [1.588, 1.771, 18.261], [5.489, 4.005, 18.225], [7.095, 5.475, 15.888], [0.71, 0.407, 23.621], [3.87, 4.669, 14.889], [3.153, 3.905, 23.56], [9.773, 0.406, 22.094], [8.326, 2.149, 19.529], [5.962, 7.41, 23.622], [5.635, 2.155, 21.803], [9.423, 9.215, 17.902], [9.66, 0.474, 19.958], [4.406, 3.911, 20.007], [3.023, 9.055, 19.485], [3.112, 5.657, 21.605], [7.682, 7.26, 15.001], [5.638, 5.658, 21.807], [4.52, 0.405, 22.094], [0.712, 3.909, 23.619], [4.08, 8.922, 17.774], [8.361, 9.156, 21.61], [7.108, 9.156, 23.194], [9.771, 3.906, 22.094], [8.403, 7.406, 23.567], [2.917, 6.065, 15.945], [0.712, 7.403, 23.62], [0.356, 7.642, 18.348], [6.097, 8.213, 14.34], [9.29, 7.39, 19.866], [6.918, 5.879, 18.01], [10.546, 7.17, 16.283], [1.65, 7.316, 19.966], [8.36, 5.656, 21.611], [0.387, 5.655, 21.8], [5.961, 3.906, 23.618], [7.097, 0.569, 19.476], [4.189, 5.509, 17.872], [4.524, 3.906, 22.089], [5.959, 0.405, 23.62], [3.106, 2.152, 21.606], [3.152, 0.408, 23.569], [6.564, 3.617, 16.558], [8.357, 2.16, 21.61], [2.155, 6.721, 17.739], [5.639, 9.157, 21.801], [2.769, 5.785, 19.465], [2.189, 2.305, 15.462], [1.223, 4.803, 16.0], [6.125, 5.378, 11.529], [4.86, 6.935, 13.237], [8.987, 1.866, 17.688], [9.59, 9.111, 14.929], [4.095, 6.524, 10.285], [3.706, 1.683, 11.677], [0.902, 10.371, 11.38], [0.55, 1.501, 13.572], [9.061, 4.901, 15.655], [10.192, 2.056, 11.155], [8.676, 2.261, 15.116], [9.551, 3.845, 20.013], [8.472, 6.302, 12.499], [4.932, 5.158, 13.382], [5.628, 0.39, 17.4]]}, "run_times": ["melt and quench of 2 cells with the learned potential PET-MAD, 64 runs (162 atoms): 2,388 to 5,431 s each on 4 vCPUs (AMD EPYC, Intel Xeon).", "r²SCAN relaxation, 127 runs (162 atoms): 102 to 823 s each on 16 vCPUs (AMD EPYC, Intel Xeon).", "HSE06 single point, 4 runs (162 atoms): 502 to 1,070 s each on 16 vCPUs (AMD EPYC, Intel Xeon)."]}